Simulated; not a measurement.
{"material": "amorphous Ti₀.₆Ca₀.₄O₁.₆ on monolayer WSe₂", "family": "amorphous insulators on monolayer channels", "design": {"channel": "WSe2", "host": "Ti", "guest": "Ca", "share": 0.4, "nitrogen": 0}, "what": "one cell of amorphous Ti₀.₆Ca₀.₄O₁.₆", "formula": "Ca16Ti24O64", "method": "Quenched from the melt with the learned potential PET-MAD, which also gave the vibrations, and relaxed with its cell in r²SCAN (our DFT code). The gap with vibrations is from one snapshot, so its difference from the gap at rest is noisy. A gap is at Γ. It passes over one filled level for every 20 anions, and up to as many empty ones that are spread over fewer than ten atoms. The optical permittivity is from r²SCAN in VASP.", "check_against_measurements": {"summary": "This method failed its check, against 20 barriers for holes by photoemission on MoS₂ and WS₂ of one or more layers. A change of insulator was 1.31 eV off (root mean square), where 0.5 was allowed and predicting no change gives 1.28. The values were 1.0 eV off, and the worst, one each of TiO₂ and ZnO, 2.5 eV. Three changes of channel on silica were 0.95 eV off, against 0.57. Six conduction edges by internal photoemission were from 0.4 eV too low to 1.4 eV too high. These figures are from before hydrogen was tethered to the anions in the melt. The channel's gap, which the barrier for electrons subtracts, is unchecked, as are the density, the permittivity and the bonds.", "properties": {}}, "caveats": ["By our own rule, a cell is partly crystallised if its cations' strongest Bragg peak is over half a perfect crystal's. Glassy ones have 0.15 to 0.4 of it, and some lie between.", "The hybrid's gaps of these glasses can miss those of real films by about 2 eV either way. Silica's is 9.9 eV against a measured 8.9 (Afanas'ev and Stesmans, 2000)."], "quench_ps": 14.4, "partly_crystallised": false, "density_g_cm3": 3.134, "optical_permittivity_zz": 3.699, "gap_ev": {"r2scan": 3.73, "hse06": 5.007, "dielectric_dependent_pbe0": 5.978, "dielectric_dependent_pbe0_with_vibrations": 5.476}, "cations": {"Ca": {"anions_around": 6.188, "median_bond_angstrom": 2.358}, "Ti": {"anions_around": 5.167, "median_bond_angstrom": 1.904}}, "largest_force_left_ev_angstrom": 0.05, "structure_from_learned_potential": {"lattice_angstrom": [[11.563, 0.0, 0.0], [0.0, 11.563, 0.0], [0.0, 0.0, 11.563]], "sites_fractional": [["Ca", 0.2372, 0.8981, 0.8896], ["Ca", 0.4664, 0.268, 0.1839], ["O", 0.6994, 0.9505, 0.339], ["Ti", 0.9108, 0.6266, 0.7978], ["O", 0.6037, 0.2965, 0.8414], ["O", 0.7437, 0.8636, 0.5509], ["O", 0.4554, 0.877, 0.658], ["Ti", 0.8672, 0.0415, 0.9103], ["O", 0.039, 0.4186, 0.5433], ["Ti", 0.036, 0.9821, 0.2035], ["Ca", 0.9168, 0.2106, 0.2685], ["O", 0.6809, 0.86, 0.8341], ["Ti", 0.5762, 0.5572, 0.3843], ["Ti", 0.0463, 0.3928, 0.6991], ["Ca", 0.3984, 0.3238, 0.4587], ["Ca", 0.0063, 0.7048, 0.0418], ["O", 0.8723, 0.7647, 0.3821], ["O", 0.911, 0.9329, 0.8003], ["O", 0.1492, 0.5201, 0.6998], ["O", 0.0592, 0.6227, 0.4401], ["O", 0.7196, 0.0613, 0.0103], ["Ca", 0.4876, 0.9775, 0.0893], ["Ti", 0.1797, 0.2519, 0.2337], ["O", 0.4245, 0.8969, 0.9206], ["Ti", 0.914, 0.2002, 0.5371], ["O", 0.2838, 0.3352, 0.1553], ["O", 0.8307, 0.0712, 0.5163], ["Ti", 0.6082, 0.1477, 0.9032], ["Ti", 0.1745, 0.6784, 0.7455], ["O", 0.2644, 0.466, 0.449], ["O", 0.0106, 0.826, 0.1946], ["O", 0.3037, 0.9638, 0.1653], ["O", 0.7304, 0.1389, 0.2266], ["O", 0.037, 0.1756, 0.4403], ["Ti", 0.0927, 0.1447, 0.7739], ["O", 0.5517, 0.6678, 0.4928], ["Ti", 0.5176, 0.8735, 0.8017], ["Ti", 0.1023, 0.0359, 0.4878], ["O", 0.5473, 0.4334, 0.5423], ["O", 0.2215, 0.0697, 0.8014], ["O", 0.0824, 0.1371, 0.1717], ["O", 0.9729, 0.5981, 0.2181], ["Ti", 0.1603, 0.5384, 0.5303], ["Ti", 0.2828, 0.7626, 0.1491], ["O", 0.5693, 0.0596, 0.5021], ["O", 0.4857, 0.078, 0.2698], ["O", 0.9901, 0.1384, 0.8988], ["Ti", 0.5279, 0.3565, 0.7009], ["O", 0.2896, 0.1852, 0.3345], ["O", 0.6966, 0.2947, 0.6277], ["O", 0.9128, 0.9909, 0.0705], ["O", 0.9403, 0.261, 0.682], ["O", 0.1512, 0.2901, 0.7526], ["Ca", 0.3789, 0.0717, 0.6684], ["O", 0.2456, 0.0206, 0.5291], ["Ca", 0.7004, 0.0307, 0.6606], ["Ti", 0.6856, 0.7057, 0.8641], ["O", 0.5337, 0.7063, 0.8044], ["O", 0.1364, 0.8417, 0.7209], ["O", 0.0689, 0.3532, 0.2751], ["Ti", 0.6812, 0.3517, 0.4846], ["O", 0.7302, 0.5009, 0.4281], ["O", 0.2989, 0.6935, 0.8231], ["Ca", 0.5453, 0.8632, 0.4728], ["O", 0.6753, 0.8734, 0.1274], ["O", 0.5453, 0.0519, 0.793], ["O", 0.1453, 0.9745, 0.3329], ["O", 0.8393, 0.299, 0.4329], ["O", 0.0583, 0.6603, 0.8584], ["Ca", 0.2713, 0.5118, 0.2517], ["Ti", 0.5994, 0.7346, 0.1404], ["Ti", 0.3203, 0.0149, 0.308], ["Ti", 0.8293, 0.912, 0.429], ["O", 0.4245, 0.2596, 0.6448], ["O", 0.5107, 0.1642, 0.023], ["O", 0.4551, 0.7862, 0.1483], ["O", 0.9406, 0.7235, 0.667], ["O", 0.843, 0.6832, 0.9287], ["O", 0.1972, 0.7162, 0.281], ["O", 0.6142, 0.6499, 0.0061], ["O", 0.5952, 0.2637, 0.3812], ["O", 0.0369, 0.0598, 0.6439], ["Ca", 0.7944, 0.3224, 0.7938], ["Ca", 0.4267, 0.5923, 0.9337], ["Ca", 0.7733, 0.6723, 0.5488], ["Ti", 0.6135, 0.0989, 0.3592], ["O", 0.9321, 0.4664, 0.7911], ["O", 0.0115, 0.8961, 0.5071], ["O", 0.7477, 0.6194, 0.7418], ["O", 0.4677, 0.4672, 0.313], ["O", 0.4582, 0.4761, 0.7666], ["O", 0.2463, 0.6706, 0.5873], ["Ca", 0.4376, 0.6343, 0.6507], ["Ca", 0.2226, 0.812, 0.4603], ["O", 0.6287, 0.6512, 0.2685], ["O", 0.1795, 0.8042, 0.0435], ["Ca", 0.9421, 0.4662, 0.375], ["Ti", 0.7707, 0.0016, 0.157], ["Ti", 0.0142, 0.7114, 0.3065], ["Ti", 0.9943, 0.8785, 0.6735], ["O", 0.7688, 0.1311, 0.8194], ["O", 0.3771, 0.891, 0.3796], ["O", 0.3144, 0.6188, 0.0973], ["O", 0.9105, 0.0099, 0.2913]]}, "structure_after_r2scan": {"lattice_angstrom": [[11.238, 0.163, -0.061], [0.163, 11.716, -0.465], [-0.061, -0.465, 11.347]], "sites_fractional": [["Ca", 0.2193, 0.9752, 0.9391], ["Ca", 0.4629, 0.2596, 0.1961], ["O", 0.6985, 0.944, 0.3351], ["Ti", 0.9206, 0.6363, 0.801], ["O", 0.5997, 0.2915, 0.8658], ["O", 0.7495, 0.8545, 0.5412], ["O", 0.4517, 0.8702, 0.6429], ["Ti", 0.8777, 0.0367, 0.9114], ["O", 0.0334, 0.4098, 0.5451], ["Ti", 0.046, 0.9496, 0.1761], ["Ca", 0.9203, 0.1827, 0.2714], ["O", 0.6744, 0.8644, 0.8408], ["Ti", 0.5443, 0.5604, 0.3774], ["Ti", 0.0486, 0.4003, 0.7041], ["Ca", 0.3794, 0.3315, 0.4695], ["Ca", 0.0357, 0.6614, 0.0522], ["O", 0.8701, 0.7596, 0.3659], ["O", 0.8916, 0.9411, 0.7743], ["O", 0.142, 0.5312, 0.7015], ["O", 0.0119, 0.6088, 0.4548], ["O", 0.7338, 0.0575, 0.0135], ["Ca", 0.4831, 0.9725, 0.0921], ["Ti", 0.1818, 0.2227, 0.2113], ["O", 0.407, 0.9109, 0.9141], ["Ti", 0.9119, 0.2004, 0.5398], ["O", 0.2758, 0.3153, 0.1413], ["O", 0.8258, 0.0727, 0.5168], ["Ti", 0.6159, 0.14, 0.9141], ["Ti", 0.1728, 0.7002, 0.749], ["O", 0.2431, 0.4718, 0.4379], ["O", 0.0061, 0.7933, 0.1956], ["O", 0.3013, 0.0581, 0.1536], ["O", 0.729, 0.1252, 0.2363], ["O", 0.0364, 0.1615, 0.4409], ["Ti", 0.1065, 0.1552, 0.7723], ["O", 0.4676, 0.6792, 0.4609], ["Ti", 0.5056, 0.8726, 0.796], ["Ti", 0.1112, 0.024, 0.4772], ["O", 0.5247, 0.4653, 0.5175], ["O", 0.2458, 0.0928, 0.795], ["O", 0.0721, 0.1054, 0.1498], ["O", 0.0197, 0.569, 0.223], ["Ti", 0.1396, 0.5445, 0.533], ["Ti", 0.2814, 0.7648, 0.1777], ["O", 0.5706, 0.0497, 0.5153], ["O", 0.4899, 0.0747, 0.2879], ["O", 0.0204, 0.1108, 0.9009], ["Ti", 0.5271, 0.3508, 0.7335], ["O", 0.2826, 0.197, 0.3429], ["O", 0.679, 0.3516, 0.6504], ["O", 0.9184, 0.9567, 0.0539], ["O", 0.9417, 0.2615, 0.6917], ["O", 0.1553, 0.3037, 0.765], ["Ca", 0.3993, 0.0746, 0.6544], ["O", 0.2695, 0.0145, 0.5015], ["Ca", 0.7156, 0.0094, 0.6715], ["Ti", 0.689, 0.714, 0.8616], ["O", 0.5327, 0.7102, 0.804], ["O", 0.1441, 0.867, 0.7537], ["O", 0.0604, 0.3199, 0.2598], ["Ti", 0.668, 0.376, 0.4911], ["O", 0.719, 0.5068, 0.4213], ["O", 0.3085, 0.6896, 0.8142], ["Ca", 0.5617, 0.8507, 0.4445], ["O", 0.6647, 0.8684, 0.1192], ["O", 0.5509, 0.0471, 0.7941], ["O", 0.1482, 0.9763, 0.3161], ["O", 0.8289, 0.2969, 0.4441], ["O", 0.0685, 0.6756, 0.8693], ["Ca", 0.2386, 0.4953, 0.2364], ["Ti", 0.6006, 0.7282, 0.1378], ["Ti", 0.318, 0.0309, 0.3046], ["Ti", 0.8362, 0.9058, 0.4192], ["O", 0.4276, 0.2648, 0.645], ["O", 0.5173, 0.151, 0.0355], ["O", 0.443, 0.7616, 0.112], ["O", 0.9723, 0.7305, 0.6719], ["O", 0.8489, 0.6876, 0.9352], ["O", 0.2006, 0.7146, 0.3144], ["O", 0.6275, 0.6397, 0.0027], ["O", 0.5848, 0.2647, 0.3999], ["O", 0.0561, 0.0578, 0.6409], ["Ca", 0.7954, 0.3302, 0.8115], ["Ca", 0.4212, 0.6132, 0.9461], ["Ca", 0.8211, 0.6716, 0.5341], ["Ti", 0.6192, 0.0993, 0.3787], ["O", 0.9313, 0.4759, 0.8032], ["O", 0.0212, 0.8897, 0.4985], ["O", 0.763, 0.644, 0.728], ["O", 0.4556, 0.4677, 0.2819], ["O", 0.4628, 0.4832, 0.7823], ["O", 0.2266, 0.678, 0.5861], ["Ca", 0.4317, 0.6203, 0.6491], ["Ca", 0.2958, 0.8067, 0.4752], ["O", 0.6158, 0.669, 0.279], ["O", 0.1854, 0.8598, 0.0946], ["Ca", 0.9382, 0.4458, 0.364], ["Ti", 0.7732, 0.9862, 0.1605], ["Ti", 0.0276, 0.6989, 0.3154], ["Ti", 0.0094, 0.8863, 0.6718], ["O", 0.7796, 0.1408, 0.8331], ["O", 0.3742, 0.8777, 0.3067], ["O", 0.2573, 0.6285, 0.0959], ["O", 0.9101, 0.9854, 0.2778]]}, "run_times": ["r²SCAN and HSE06 on the channel in our DFT code, 2 runs (3 to 12 atoms): 24 to 45 s each on 16 vCPUs (AMD EPYC, Intel Xeon).", "melt, quench and vibrations of the glass with PET-MAD, 6 runs (104 atoms): 1,650 to 1,858 s each on 4 vCPUs (AMD EPYC).", "r²SCAN relaxation of the glass in our DFT code, 6 runs (104 atoms): 216 to 1,390 s each on 16 vCPUs (AMD EPYC, Intel Xeon).", "levels of the glass in our DFT code, once with HSE06 and twice with dielectric-dependent PBE0, 6 runs (104 atoms): 281 to 527 s each on 16 vCPUs (AMD EPYC, Intel Xeon).", "melt and quench of the film with PET-MAD, 16 runs (142 atoms): 1,912 to 2,545 s each on 4 vCPUs (AMD EPYC).", "relaxation of the sheet on the film with PET-MAD and D3, 16 runs (178 atoms): 501 to 804 s each on 4 vCPUs (AMD EPYC).", "r²SCAN+rVV10 relaxation of the stack in our DFT code, 16 runs (178 atoms): 92 to 715 s each on 16 vCPUs (AMD EPYC, Intel Xeon)."]}